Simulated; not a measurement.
{"formula": "Mg5RhAu6", "space_group": "Immm", "property": "optical response and colour of a metal", "method": {"name": "r²SCAN", "program": "dft", "known_error": "In our tests on 21 metals, its reflectance near 633 nm missed the measured one by 4 percentage points in the median, but by 19 to 28 in copper, TiN and AuAl₂, and in an earlier test by 38 in VN."}, "notes": ["The spectrum is that of independent particles, without local fields or spin–orbit coupling. The free electrons' damping isn't calculated, but taken as 0.1 eV. The transitions between bands are smeared by 0.1 eV, and their lifetimes, which would smooth peaks and dips, are left out.", "A reflectance is a flat surface's at normal incidence, and the colour is that of its mirror reflection in daylight. They and ε are means over polarisations. The film is free-standing and has that mean ε, and the sunlight is AM1.5G. The sphere is far smaller than the wavelength, and a value for a range is a mean over photon energy.", "r²SCAN puts the filled d bands of Au too high, so any transitions from them begin too low, in a true metal by some tenths of an eV.", "The lowest plasmon is taken as the first energy at which ε₁ rises through zero with an ε₂ under 2, or under 5 if that zero is sharp."], "structure": {"cell": {"a": 4.385, "b": 7.011, "c": 13.253}, "sites": [["Mg", "2a", 0, 0, 0], ["Mg", "4i", 0, 0, 0.3486], ["Mg", "4j", 0.5, 0, 0.1727], ["Rh", "2d", 0.5, 0, 0.5], ["Au", "4h", 0, 0.2682, 0.5], ["Au", "8l", 0, 0.2461, 0.1669]], "relaxed_in": "r²SCAN", "starting_structure": "a calculated one from the Alexandria database"}, "values": {"unscreened_plasma_energy_of_free_electrons_eV": 5.45, "least_unscreened_plasma_energy_over_polarisations_eV": 4.88, "polarisation_of_plasmon_and_onset": "along a", "lowest_plasmon_eV": null, "interband_onset_eV": null, "reflectance_percent": {"450 nm": 71, "550 nm": 70, "633 nm": 70, "650 nm": 71}, "permittivity_at_633_nm": {"ε1": -14, "ε2": 20}, "interband_ε2": {"0.5 eV": 119, "0.75 eV": 54, "1 eV": 41, "1.25 eV": 34, "1.5 eV": 28, "2 eV": 19, "3 eV": 7.7, "5 eV": 3.6}, "plasmonic_quality_−ε1/ε2_at_633_nm": 0.72, "colour_CIELAB": {"L*": 87, "a*": -1, "b*": 0, "C*": 1}, "sunlight_absorbed_by_an_opaque_piece_percent": 26, "daylight_through_a_10_nm_film_percent": 21, "width_of_hyperbolic_range_eV": 0.0, "absorption_of_a_small_sphere_in_water_um2_per_um3": {"400 to 700 nm": 15, "700 to 1350 nm": 3.4}, "mean_interband_ε2_from_800_to_2500_nm": 48}, "ground_state": {"method": "r²SCAN", "program": "dft", "energy_above_hull_meV_per_atom": 32, "magnetic_order": "none"}, "notes_on_the_results": {"notes": ["The free electrons' plasma energy is 5.45 eV (5.8 along a, 5.7 along b and 4.9 along c). The plasmon is given for light polarised along a, where the crystal conducts best. That polarisation's ε₁ first rises through zero at 8.11 eV, but with an ε₂ of 2.3 that is too damped to count as a plasmon. With such a loss a zero counts only if its width is under a fifth of its energy, and this one's width is more than that energy. That polarisation has no plasmon up to 23 eV.", "For light polarised along a, the ε₂ of the transitions between bands is already over 1 at 0.3 eV, the lowest energy that is looked at, so no onset is given.", "At 633 nm, depending on the polarisation, it reflects 71% along a, 69% along b and 71% along c, a contrast of 2 points.", "Between 0.5 and 5 eV, a small sphere of it in water absorbs with its most prominent peak at 4.40 eV, where its cross-section for each volume is 117 μm² per μm³ and ε is −2.6 + 3.6i for the polarisation that absorbs most. The sphere's plasmon needs ε₁ near −3.5 and a small ε₂."]}, "run_times": {"this_property": ["r²SCAN single point with independent-particle optics (12 atoms, 288 k-points, 144-point k-mesh for the optics, 159 bands, k·p interpolation between the k-points): 2.5 min on 4 vCPUs (AMD EPYC)."]}}